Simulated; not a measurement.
{"formula": "Fe5Ni6Ir", "space_group": "Immm", "property": "electric field gradients and quadrupole couplings", "method": {"name": "r²SCAN", "program": "our DFT code", "known_error": "These runs use our DFT code's usual PAW data, as the ground state did."}, "notes": ["The gradients are for atoms at rest. Vzz is the tensor's principal value of largest size. A coupling is the size of eQVzz/h, for the isotope's tabulated quadrupole moment Q (Stone, IAEA, INDC(NDS)-0833, 2021). A site's number counts its element's sites in the structure's order.", "Spin–orbit coupling is left out, which can move the gradients at and beside Ir. In our tests it moved some heavy elements' by next to nothing, and Bi's in Bi₂Se₃ by over half.", "The gradients are those of the magnetic state, whose order, uneven filling of the orbitals or slight distortion can give a site a gradient or an asymmetry that the structure's symmetry forbids. Where it makes a site's atoms differ, the largest is given. An NQR line leaves out the hyperfine field of that order, which would split it.", "The remaining notes are on the crystal's structure and ground state.", "r²SCAN puts the magnetic metals Cr, Fe and Co too low in energy beside many of their compounds, so one that has been made can seem unstable, most of all where that element is among its competing phases.", "The magnetic orders were compared without spin–orbit coupling, which is strong on Ir, and can change which is lowest.", "r²SCAN can give a metal moments that are too large, or that the real one lacks, and can choose the wrong order."], "caution": "Some of these results are doubtful; see the notes after them.", "structure": {"cell": {"a": 3.582, "b": 7.19, "c": 10.68}, "sites": [["Fe", "2a", 0, 0, 0], ["Fe", "4i", 0, 0, 0.331], ["Fe", "4j", 0.5, 0, 0.1642], ["Ni", "4h", 0, 0.2539, 0.5], ["Ni", "8l", 0, 0.2474, 0.1673], ["Ir", "2d", 0.5, 0, 0.5]], "relaxed_in": "r²SCAN", "starting_structure": "a calculated one from the Alexandria database"}, "values": {"sites": {"Fe1": {"Vzz_1e21_V_per_m2": 3.2, "asymmetry": 0.33}, "Fe2": {"Vzz_1e21_V_per_m2": 3.21, "asymmetry": 0.27}, "Fe3": {"Vzz_1e21_V_per_m2": 4.5, "asymmetry": 0.13}, "Ni1": {"Vzz_1e21_V_per_m2": 1.45, "asymmetry": 0.97, "isotope": "61Ni", "quadrupole_coupling_size_MHz": 5.67, "highest_NQR_line_MHz": 3.25}, "Ni2": {"Vzz_1e21_V_per_m2": -1.44, "asymmetry": 0.25, "isotope": "61Ni", "quadrupole_coupling_size_MHz": 5.66, "highest_NQR_line_MHz": 2.86}, "Ir": {"Vzz_1e21_V_per_m2": 3.13, "asymmetry": 0.06, "Vzz_axis": "along a", "isotope": "191Ir", "quadrupole_coupling_size_MHz": 61.8, "highest_NQR_line_MHz": 30.9}}}, "ground_state": {"method": "r²SCAN", "program": "our DFT code", "energy_above_hull_meV_per_atom": 32, "magnetic_order": "ferromagnetic"}, "notes_on_the_results": {"notes": ["By Löwdin's projections in our DFT code, Ir's d orbitals hold 8.18 electrons, and dxy + dx²−y² − (dxz + dyz)/2 − dz² is −0.01, with z along the axis of Vzz. These counts move charge from anions to cations, so they compare only between sites with like neighbours, and to about 0.03 electron. A positive imbalance makes Vzz more positive, but uneven p orbitals, which aren't counted, often outweigh it.", "The gradient at Ir is less sure than the known error says.", "The gradient at Ni1 and Ni2 is less sure than the known error says. In our repeats of gradients over 0.3 × 10²¹ V/m² that passed our other checks, our DFT code's and VASP's sizes differed by over a quarter at 17 of 48 sites of Ni, against 4% of the sites of most other elements.", "At Fe1, Fe2, Fe3, Ni1 and Ni2, a coarser mesh of k-points may change the gradient by up to a quarter, or by 0.04 × 10²¹ V/m² where it is small.", "Where the asymmetry is near 1, Vzz's sign and axis say little."]}, "run_times": {"this_property": ["Our DFT code, r²SCAN single point with electric field gradients (12 atoms, 1,296 k-points, spin-polarised): 60 s on 16 vCPUs (Intel Xeon).", "Our DFT code, r²SCAN single point with electric field gradients on a coarser k-mesh as a check (12 atoms, 675 k-points, spin-polarised): 31 s on 16 vCPUs (Intel Xeon).", "Our DFT code, r²SCAN single point (12 atoms, 675 k-points, spin-polarised): 63 s on 16 vCPUs (AMD EPYC).", "Together these used 41 vCPU-minutes."]}}